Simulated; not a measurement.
{"material": "ScIr on Ge(111)", "family": "metallic compounds on silicon and germanium", "design": {"semiconductor": "Ge", "face": "(111)", "contact": "ScIr"}, "name": "ScIr on Ge(111)", "semiconductor": "Ge", "semiconductor_face": "(111)", "contact": "ScIr", "contact_structure": "relaxed from COD 1537629", "contact_space_group": "Pm-3m", "spin": "none, so any magnetic order is left out", "terminating_element": null, "segregated_element": null, "method": "Periodic cells of alternating semiconductor and contact, each with two interfaces and its own orientation of the contact, which takes the strain. The learned potential PET-MAD chose each cell's endings and arrangement. Our DFT code then relaxed all but the semiconductor's middle in r²SCAN (PAW, 480 eV). A barrier joins r²SCAN's Fermi level to the bulk's HSE06 band edges through the electrostatic potential in that middle, with spin–orbit coupling in the valence edge. It and the interface energy are means of the cell's two interfaces. The interface energy is against the bulk semiconductor and the strained contact, whose strain energy is the learned potential's, at the chemical potentials given, which are in the middle of any range that is left free, and against the pure element for any added atoms. That with no reservoir has each cell at the potentials that favour it least, of those that the two crystals allow. A relaxation has settled once its forces are under 0.12 eV/Å and the next step promises under 0.03 eV, or once they are under 0.35 eV/Å and two steps have gained under 0.03 eV.", "check_against_measurements": {"summary": "This method failed its comparison with measurements on such contacts. Against published barriers of 12 compound contacts on Si and Ge, half of them sputtered nitrides and most with one reading, it was 0.30 eV off (root mean square). The difference between two contacts was 0.36 eV off, which is worse than the 0.26 eV of predicting none, and had the right sign in only 7 of 18 pairs that differ by 0.2 eV or more. Three of the nitrides, including the worst miss, had an amorphous layer at the interface, which the calculation lacks, but it fails without them too. SiGe and interface energies are unchecked. So these values are this method's, and aren't known to be a real contact's.", "properties": {}}, "known_limit": "In the comparison with measurements, six of the seven contacts on Ge whose electron barriers were calculated under 0.35 eV measure 0.49 to 0.60 eV. So a low calculated electron barrier on Ge, or a high one for holes, is probably not a real contact's.", "notes": ["every interface is clean and at 0 K; the search lets the outer 3 to 4 Å of each crystal mix, which for a reactive metal can take up most or all of the contact, as that may be only 11 Å thick", "the search is short and can miss the lowest arrangement, and the barriers have no image lowering or band bending", "the k-mesh is shifted to leave out the zone's centre, so states at a band's very edge aren't sampled; a negative barrier means that the Fermi level lies in the band, and its size is rough", "VASP supplied the band edges' small steps from the k-mesh to the true extrema, and the spin–orbit shift"], "caution": "Some of these results are doubtful; see the notes after them.", "electron_barrier_eV": 0.27, "hole_barrier_eV": 0.39, "hse06_band_gap_eV": 0.65, "interface_energy_J_per_m2": 0.69, "interface_energy_with_no_reservoir_J_per_m2": 1.68, "values_are": "means over the cells", "cells_without_a_result": 0, "barrier_standard_error_eV": 0.17, "barrier_standard_error_is": "from the difference between a cell's two interfaces", "chemical_potentials_against_the_elements_eV": {"Ge": 0.0, "Sc": -1.14, "Ir": -1.14}, "cells": [{"contact_face": "(111)", "contact_strains_percent": [2.0, 2.0], "area_angstrom2": 55.8, "formula": "Ge55Ir19Sc25", "electron_barrier_eV": 0.27, "hole_barrier_eV": 0.39, "interface_energy_J_per_m2": 0.69, "rough_electron_barriers_at_the_semiconductors_upper_and_lower_faces_from_the_field_in_its_middle_eV": [0.44, 0.1], "k_mesh": [4, 4, 1], "largest_force_eV_per_angstrom": 0.079, "relaxation_settled": true, "thickest_mixed_layer_angstrom": 3.2, "contact_atoms": 44, "contact_atoms_over_3.6_angstrom_from_the_semiconductors": 23, "structure_from_the_learned_potential": {"lattice_angstrom": [[8.027, 0.0, 0.0], [-4.013, 6.951, 0.0], [-2.013, 1.174, 36.085]], "species": ["Ir", "Ir", "Ir", "Sc", "Sc", "Sc", "Ge", "Ir", "Ir", "Sc", "Sc", "Sc", "Ge", "Ge", "Ge", "Sc", "Ge", "Ge", "Ge", "Ge", "Ge", "Ge", "Ge", "Ge", "Ge", "Ge", "Ge", "Ge", "Ge", "Ge", "Ge", "Ge", "Ge", "Ge", "Ge", "Ge", "Ge", "Ge", "Ge", "Ge", "Ge", "Ge", "Ge", "Ge", "Ge", "Ge", "Ge", "Ge", "Ge", "Ge", "Ge", "Ge", "Ge", "Ge", "Ge", "Ge", "Ge", "Ge", "Ge", "Ge", "Ge", "Ge", "Ge", "Ge", "Ge", "Ge", "Ge", "Sc", "Sc", "Sc", "Ir", "Ir", "Sc", "Sc", "Sc", "Ir", "Ir", "Ir", "Sc", "Sc", "Sc", "Ir", "Ir", "Ir", "Sc", "Sc", "Sc", "Ir", "Ir", "Ir", "Sc", "Sc", "Sc", "Ir", "Ir", "Ir", "Sc", "Sc", "Sc"], "cartesian_positions_angstrom": [[0.566, 3.473, -14.461], [4.725, 5.68, -14.461], [4.748, 1.227, -14.456], [3.212, 3.454, -13.718], [-0.597, 5.899, -13.713], [7.437, 1.023, -13.707], [-1.989, 3.46, -13.157], [2.01, 5.774, -12.566], [2.016, 1.152, -12.462], [4.896, 5.298, -11.597], [5.006, 1.585, -11.577], [0.119, 3.535, -11.542], [2.824, 3.273, -11.053], [-0.581, 6.346, -11.044], [-0.216, 0.807, -11.037], [2.013, 5.794, -9.921], [-1.996, 3.48, -9.089], [2.043, 3.411, -8.618], [0.046, 0.06, -8.611], [3.955, 0.007, -8.612], [-0.092, 4.565, -7.824], [4.133, 4.584, -7.828], [6.014, 1.288, -7.825], [2.015, 1.159, -7.745], [2.007, 1.158, -5.325], [0.0, 4.634, -5.325], [6.02, 1.158, -5.325], [4.013, 4.634, -5.325], [4.013, 2.317, -4.506], [2.007, 5.793, -4.506], [0.0, 2.317, -4.506], [-2.007, 5.793, -4.506], [4.013, 2.317, -2.048], [2.007, 5.793, -2.048], [0.0, 2.317, -2.048], [-2.007, 5.793, -2.048], [-2.007, 3.476, -1.229], [-4.013, 6.951, -1.229], [2.007, 3.476, -1.229], [0.0, 6.951, -1.229], [6.02, 3.476, 1.229], [4.013, 6.951, 1.229], [2.007, 3.476, 1.229], [0.0, 6.951, 1.229], [0.0, 4.634, 2.048], [2.007, 1.158, 2.048], [4.013, 4.634, 2.048], [6.02, 1.158, 2.048], [0.0, 4.634, 4.506], [2.007, 1.158, 4.506], [4.013, 4.634, 4.506], [6.02, 1.158, 4.506], [2.007, 5.793, 5.325], [4.013, 2.317, 5.325], [-2.007, 5.793, 5.325], [0.0, 2.317, 5.325], [-0.002, 2.317, 7.744], [4.047, 2.243, 7.806], [1.922, 5.801, 7.806], [-1.96, 5.863, 7.807], [-1.98, 3.512, 8.544], [2.021, 3.434, 8.545], [7.978, 0.006, 8.547], [4.013, 0.0, 8.97], [7.251, 0.099, 10.871], [-1.55, 4.093, 10.87], [2.309, 2.764, 10.87], [5.04, 1.874, 11.411], [-2.149, 6.911, 11.411], [1.096, 5.109, 11.418], [-0.004, 2.319, 12.29], [4.001, 4.637, 12.283], [-1.389, 4.56, 13.413], [6.764, 0.001, 13.413], [2.626, 2.386, 13.414], [5.329, 2.289, 14.146], [1.309, 4.659, 14.146], [1.361, 0.002, 14.146], [4.006, -0.001, 14.99], [-0.007, 2.314, 15.11], [4.005, 4.631, 15.063], [-1.338, 4.647, 16.061], [6.664, -0.001, 16.061], [2.675, 2.301, 16.061], [5.344, 2.303, 16.921], [1.319, 4.638, 16.921], [1.341, 0.003, 16.922], [4.005, -0.0, 17.854], [-0.007, 2.316, 17.888], [4.004, 4.633, 17.753], [-1.321, 4.634, 18.789], [6.668, 0.018, 18.787], [2.658, 2.291, 18.788], [5.362, 2.304, 19.677], [1.312, 4.624, 19.674], [1.33, 0.02, 19.675], [4.008, -0.001, 20.638], [-0.005, 2.316, 20.682], [4.008, 4.63, 20.348]]}, "structure_relaxed_in_r2scan": {"lattice_angstrom": [[8.027, 0.0, 0.0], [-4.013, 6.951, 0.0], [-2.013, 1.195, 36.07]], "species": ["Ir", "Ir", "Ir", "Sc", "Sc", "Sc", "Ge", "Ir", "Ir", "Sc", "Sc", "Sc", "Ge", "Ge", "Ge", "Sc", "Ge", "Ge", "Ge", "Ge", "Ge", "Ge", "Ge", "Ge", "Ge", "Ge", "Ge", "Ge", "Ge", "Ge", "Ge", "Ge", "Ge", "Ge", "Ge", "Ge", "Ge", "Ge", "Ge", "Ge", "Ge", "Ge", "Ge", "Ge", "Ge", "Ge", "Ge", "Ge", "Ge", "Ge", "Ge", "Ge", "Ge", "Ge", "Ge", "Ge", "Ge", "Ge", "Ge", "Ge", "Ge", "Ge", "Ge", "Ge", "Ge", "Ge", "Ge", "Sc", "Sc", "Sc", "Ir", "Ir", "Sc", "Sc", "Sc", "Ir", "Ir", "Ir", "Sc", "Sc", "Sc", "Ir", "Ir", "Ir", "Sc", "Sc", "Sc", "Ir", "Ir", "Ir", "Sc", "Sc", "Sc", "Ir", "Ir", "Ir", "Sc", "Sc", "Sc"], "cartesian_positions_angstrom": [[0.566, 3.438, -14.492], [4.709, 5.681, -14.512], [4.73, 1.19, -14.494], [3.237, 3.442, -13.696], [-0.629, 5.857, -13.701], [7.401, 1.014, -13.677], [-2.01, 3.45, -13.084], [1.957, 5.739, -12.553], [2.015, 1.142, -12.484], [4.933, 5.255, -11.521], [5.013, 1.61, -11.52], [0.113, 3.525, -11.557], [2.844, 3.292, -11.057], [-0.585, 6.308, -11.062], [-0.217, 0.823, -11.035], [2.022, 5.807, -9.894], [-1.973, 3.485, -9.066], [2.025, 3.423, -8.635], [0.068, 0.036, -8.62], [3.984, 0.027, -8.63], [-0.087, 4.583, -7.817], [4.133, 4.567, -7.815], [6.036, 1.29, -7.817], [2.024, 1.162, -7.759], [2.007, 1.158, -5.325], [0.0, 4.634, -5.325], [6.02, 1.158, -5.325], [4.013, 4.634, -5.325], [4.013, 2.317, -4.506], [2.007, 5.793, -4.506], [0.0, 2.317, -4.506], [-2.007, 5.793, -4.506], [4.013, 2.317, -2.048], [2.007, 5.793, -2.048], [0.0, 2.317, -2.048], [-2.007, 5.793, -2.048], [-2.007, 3.476, -1.229], [-4.013, 6.951, -1.229], [2.007, 3.476, -1.229], [0.0, 6.951, -1.229], [6.02, 3.476, 1.229], [4.013, 6.951, 1.229], [2.007, 3.476, 1.229], [0.0, 6.951, 1.229], [0.0, 4.634, 2.048], [2.007, 1.158, 2.048], [4.013, 4.634, 2.048], [6.02, 1.158, 2.048], [0.0, 4.634, 4.506], [2.007, 1.158, 4.506], [4.013, 4.634, 4.506], [6.02, 1.158, 4.506], [2.007, 5.793, 5.325], [4.013, 2.317, 5.325], [-2.007, 5.793, 5.325], [0.0, 2.317, 5.325], [0.0, 2.309, 7.752], [4.056, 2.239, 7.805], [1.895, 5.801, 7.804], [-1.961, 5.871, 7.807], [-1.978, 3.526, 8.548], [2.03, 3.427, 8.543], [7.953, -0.008, 8.546], [4.0, 0.011, 8.982], [7.261, 0.094, 10.888], [-1.558, 4.095, 10.891], [2.305, 2.782, 10.889], [5.039, 1.88, 11.427], [-2.155, 6.912, 11.44], [1.105, 5.111, 11.44], [-0.012, 2.325, 12.32], [4.015, 4.626, 12.28], [-1.378, 4.568, 13.427], [6.768, 0.012, 13.422], [2.627, 2.398, 13.423], [5.331, 2.292, 14.145], [1.316, 4.677, 14.145], [1.373, 0.014, 14.137], [4.009, 0.012, 14.976], [-0.005, 2.321, 15.129], [4.01, 4.639, 15.08], [-1.342, 4.644, 16.053], [6.679, -0.0, 16.051], [2.669, 2.313, 16.053], [5.336, 2.303, 16.927], [1.323, 4.651, 16.926], [1.345, -0.001, 16.924], [4.002, -0.003, 17.849], [-0.009, 2.314, 17.882], [4.007, 4.635, 17.773], [-1.33, 4.633, 18.784], [6.662, 0.015, 18.779], [2.658, 2.287, 18.78], [5.354, 2.296, 19.684], [1.303, 4.622, 19.673], [1.33, 0.009, 19.676], [4.0, -0.006, 20.628], [-0.015, 2.315, 20.665], [3.994, 4.623, 20.371]]}}], "notes_on_the_results": {"notes": ["at electron barriers under 0.28 eV the Fermi level is inside r²SCAN's own conduction band, whose electrons may hold the barrier up", "in its cell the two crystals have mixed, so the interface isn't abrupt: the barrier there is that of the mixed layer found, and not of the contact's own crystal and face, and the interface energy includes the heat of that reaction, as far as this thin cell and short search let it go", "the search could add or remove atoms at the chemical potentials given, as if from a reservoir, and the interface energy includes what that gained; had the two crystals been their only source, with pure elements left over, the same cells would give 1.68 J/m², or less if those elements reacted in turn"]}, "run_times": ["structure search with the learned potential PET-MAD (99 atoms): 452 s on 16 vCPUs (AMD EPYC).", "r²SCAN relaxation in our DFT code (99 atoms): 76 s on 16 vCPUs (AMD EPYC).", "r²SCAN single point in our DFT code (99 atoms): 283 s on 16 vCPUs (AMD EPYC)."]}